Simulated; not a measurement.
{"material": "amorphous Sc₀.₈Tm₀.₂O₁.₀₉N₀.₂₇ on GaN", "family": "amorphous insulators on GaN and silicon carbide", "design": {"channel": "GaN", "host": "Sc", "guest": "Tm", "share": 0.2, "nitrogen": 0.2}, "what": "one cell of amorphous Sc₀.₈Tm₀.₂O₁.₀₉N₀.₂₇", "formula": "Sc36Tm9N13O48", "method": "Quenched from the melt with the learned potential PET-MAD, which also gave the vibrations, and relaxed with its cell in r²SCAN (our DFT code). The gap with vibrations is from one snapshot, so its difference from the gap at rest is noisy. A gap is at Γ. It passes over one filled level for every 20 anions, and up to as many empty ones that are spread over fewer than ten atoms. The optical permittivity is from r²SCAN in VASP.", "check_against_measurements": {"summary": "Barriers for holes were compared with 18 photoemission values from three groups, mostly of simple oxides on GaN. A change of insulator within one group's values was 0.63 eV off, against 1.03 eV for predicting no change, but among the metal oxides alone it was hardly better than predicting no change. Barriers for electrons failed the same check (1.6 eV off, no better than no change), and oxynitrides, the interface's own dipole and the other properties are unchecked.", "properties": {"barrier for holes": {"bar": "missed, with an error in a change of 0.63 eV, where 0.5 was allowed and predicting no change gives 1.03", "least_change_taken_as_resolved": "0.65 eV"}}, "failed": {"barrier for electrons": "an error in a change of 1.63 eV, against a bar of 0.50 and 1.60 for predicting no change"}}, "known_limit": "Against 12 measured cases on GaN and SiC, ten of this method's conduction edges were within about 0.8 eV, as often high as low. MgO's was about 3 eV too low, and that of an oxide of Al and Ti 1.5 eV too high. So a change in the barrier for electrons between insulators was no better than predicting none. Where our DFT code holds a lanthanide's 4f shell in the core, it uses pslibrary's PAW files with an added f projector. That projector was set by agreement with VASP, so a repeat in VASP isn't wholly independent.", "caveats": ["The learned potential treated Tm as Lu. DFT has Tm with its 4f shell in the core, so the edges leave out any 4f levels.", "By our own rule, a cell is partly crystallised if its cations' strongest Bragg peak is over half a perfect crystal's. Glassy ones have 0.15 to 0.4 of it, and some lie between.", "The hybrid's gaps of these glasses can miss those of real films by about 2 eV either way. Silica's is 9.9 eV against a measured 8.9 (Afanas'ev and Stesmans, 2000), and MgO's barriers on GaN are 2.3 eV for holes and 0.1 for electrons, against a measured 1.2 and 2.8 (Supardan and colleagues, 2019)."], "quench_ps": 13.8, "partly_crystallised": false, "gap_ev": {"r2scan": 3.281, "hse06": 4.172, "dielectric_dependent_pbe0": 4.668, "dielectric_dependent_pbe0_with_vibrations": 4.54}, "cations": {"Sc": {"anions_around": 5.528, "median_bond_angstrom": 2.122}, "Tm": {"anions_around": 6.222, "median_bond_angstrom": 2.24}}, "largest_force_left_ev_angstrom": 0.02, "structure_from_learned_potential": {"lattice_angstrom": [[11.242, 0.0, 0.0], [0.0, 11.242, 0.0], [0.0, 0.0, 11.242]], "sites_fractional": [["O", 0.4001, 0.4836, 0.9401], ["Sc", 0.4143, 0.3493, 0.4265], ["Sc", 0.6085, 0.724, 0.8787], ["Sc", 0.2008, 0.2016, 0.9549], ["Sc", 0.0204, 0.7314, 0.28], ["Sc", 0.3166, 0.1762, 0.2364], ["O", 0.4973, 0.4657, 0.1737], ["O", 0.5798, 0.3207, 0.8681], ["O", 0.3524, 0.9711, 0.6631], ["N", 0.3578, 0.5329, 0.4261], ["O", 0.339, 0.2008, 0.5255], ["O", 0.8615, 0.9746, 0.0342], ["Tm", 0.7785, 0.584, 0.2984], ["Sc", 0.4867, 0.5925, 0.3004], ["O", 0.3354, 0.235, 0.0667], ["Sc", 0.5731, 0.9293, 0.6245], ["Sc", 0.4084, 0.2469, 0.6839], ["Sc", 0.512, 0.479, 0.791], ["Sc", 0.4687, 0.3501, 0.0323], ["Sc", 0.9385, 0.0574, 0.889], ["O", 0.8876, 0.4474, 0.6594], ["O", 0.9407, 0.6863, 0.6758], ["O", 0.7097, 0.2367, 0.3688], ["N", 0.6225, 0.9984, 0.4598], ["N", 0.6648, 0.982, 0.1895], ["Sc", 0.5159, 0.8552, 0.3622], ["Sc", 0.319, 0.0059, 0.4945], ["N", 0.0996, 0.0541, 0.985], ["O", 0.1121, 0.51, 0.7289], ["Sc", 0.7353, 0.4011, 0.5483], ["N", 0.4557, 0.8034, 0.5303], ["O", 0.3828, 0.7463, 0.2856], ["Tm", 0.1725, 0.017, 0.7385], ["O", 0.6626, 0.5424, 0.8956], ["O", 0.7763, 0.7457, 0.8372], ["Sc", 0.2321, 0.4946, 0.8756], ["N", 0.639, 0.7204, 0.3564], ["Sc", 0.6866, 0.1724, 0.8024], ["Sc", 0.7448, 0.1189, 0.0803], ["O", 0.8926, 0.1657, 0.1853], ["O", 0.807, 0.0247, 0.7589], ["O", 0.0143, 0.9016, 0.7984], ["N", 0.1249, 0.6545, 0.9298], ["Sc", 0.8591, 0.8507, 0.7119], ["Sc", 0.0529, 0.9834, 0.4249], ["O", 0.6118, 0.7927, 0.0426], ["O", 0.8905, 0.4676, 0.9031], ["O", 0.7743, 0.4457, 0.1572], ["O", 0.9334, 0.9131, 0.3008], ["Sc", 0.3755, 0.7856, 0.7061], ["Tm", 0.2683, 0.8991, 0.234], ["O", 0.6211, 0.484, 0.3852], ["O", 0.151, 0.0651, 0.5583], ["O", 0.8138, 0.2116, 0.9328], ["O", 0.0675, 0.5633, 0.1987], ["O", 0.6334, 0.2681, 0.0942], ["Tm", 0.1529, 0.244, 0.4777], ["Sc", 0.9964, 0.3706, 0.7858], ["O", 0.0193, 0.1785, 0.7524], ["Sc", 0.286, 0.7223, 0.453], ["Sc", 0.517, 0.9408, 0.0804], ["O", 0.1185, 0.4257, 0.5019], ["O", 0.1218, 0.6457, 0.4129], ["O", 0.6736, 0.5362, 0.6451], ["Sc", 0.9018, 0.1206, 0.6209], ["N", 0.417, 0.012, 0.2888], ["O", 0.2352, 0.8446, 0.8022], ["O", 0.4851, 0.2502, 0.2966], ["O", 0.3024, 0.1461, 0.8162], ["O", 0.3415, 0.9078, 0.0438], ["O", 0.5188, 0.8685, 0.7995], ["Sc", 0.594, 0.669, 0.5497], ["Sc", 0.7679, 0.844, 0.1152], ["Sc", 0.5842, 0.0943, 0.3059], ["Tm", 0.1883, 0.4885, 0.3235], ["O", 0.8702, 0.6978, 0.1543], ["N", 0.5462, 0.1071, 0.7003], ["O", 0.1011, 0.8408, 0.1542], ["Tm", 0.9783, 0.5619, 0.5278], ["N", 0.7637, 0.2338, 0.6369], ["N", 0.248, 0.3083, 0.3287], ["O", 0.1523, 0.069, 0.266], ["O", 0.2432, 0.6828, 0.6327], ["O", 0.5393, 0.3259, 0.5628], ["Sc", 0.806, 0.5747, 0.77], ["Sc", 0.8786, 0.266, 0.3299], ["Sc", 0.2508, 0.5049, 0.6043], ["Sc", 0.7383, 0.3901, 0.9842], ["N", 0.3467, 0.4126, 0.7192], ["O", 0.4942, 0.6516, 0.7399], ["O", 0.5768, 0.0593, 0.9592], ["O", 0.1249, 0.361, 0.9226], ["N", 0.2046, 0.8809, 0.4185], ["O", 0.7063, 0.8025, 0.6019], ["Sc", 0.0113, 0.0238, 0.1545], ["Sc", 0.6277, 0.1718, 0.5422], ["O", 0.8903, 0.6918, 0.4084], ["O", 0.914, 0.9463, 0.5498], ["Sc", 0.4497, 0.0291, 0.8345], ["Tm", 0.7865, 0.8627, 0.4255], ["Sc", 0.1029, 0.7081, 0.7584], ["Sc", 0.6285, 0.3627, 0.2474], ["Tm", 0.1684, 0.8524, 0.9776], ["Tm", 0.9822, 0.5818, 0.0378], ["O", 0.8636, 0.44, 0.4131], ["O", 0.9722, 0.1747, 0.4486]]}, "structure_after_r2scan": {"lattice_angstrom": [[11.222, 0.12, 0.296], [0.12, 11.193, 0.212], [0.296, 0.212, 11.345]], "sites_fractional": [["O", 0.3955, 0.4828, 0.9443], ["Sc", 0.4123, 0.3458, 0.4293], ["Sc", 0.5988, 0.7239, 0.8844], ["Sc", 0.2035, 0.1926, 0.9621], ["Sc", 0.0166, 0.7312, 0.2754], ["Sc", 0.3157, 0.179, 0.2356], ["O", 0.5014, 0.4704, 0.1727], ["O", 0.5856, 0.3226, 0.875], ["O", 0.3541, 0.9729, 0.6609], ["N", 0.3574, 0.532, 0.4285], ["O", 0.3293, 0.2103, 0.5395], ["O", 0.8668, 0.9736, 0.0334], ["Tm", 0.7832, 0.5799, 0.3019], ["Sc", 0.4911, 0.5926, 0.3027], ["O", 0.3358, 0.237, 0.0667], ["Sc", 0.5606, 0.9323, 0.6232], ["Sc", 0.4083, 0.2455, 0.6877], ["Sc", 0.5113, 0.4786, 0.7933], ["Sc", 0.4701, 0.353, 0.0376], ["Sc", 0.9386, 0.0519, 0.8824], ["O", 0.8888, 0.4458, 0.6638], ["O", 0.9388, 0.6862, 0.6775], ["O", 0.7142, 0.232, 0.3608], ["N", 0.6098, 0.0025, 0.4564], ["N", 0.6721, 0.9789, 0.1909], ["Sc", 0.5183, 0.8558, 0.359], ["Sc", 0.3192, 0.0087, 0.4955], ["N", 0.1025, 0.0404, 0.9693], ["O", 0.1123, 0.5059, 0.7363], ["Sc", 0.7435, 0.3996, 0.5567], ["N", 0.451, 0.8033, 0.5291], ["O", 0.3892, 0.7499, 0.2865], ["Tm", 0.1731, 0.02, 0.7411], ["O", 0.658, 0.542, 0.8983], ["O", 0.7669, 0.7474, 0.8365], ["Sc", 0.2292, 0.4868, 0.8791], ["N", 0.6406, 0.7196, 0.3629], ["Sc", 0.6809, 0.1661, 0.8074], ["Sc", 0.7608, 0.1218, 0.086], ["O", 0.9021, 0.165, 0.181], ["O", 0.807, 0.0261, 0.7625], ["O", 0.009, 0.9015, 0.7821], ["N", 0.1201, 0.6479, 0.9341], ["Sc", 0.8531, 0.8532, 0.7074], ["Sc", 0.054, 0.9892, 0.4219], ["O", 0.6058, 0.7981, 0.0432], ["O", 0.8882, 0.4689, 0.903], ["O", 0.7864, 0.4417, 0.1562], ["O", 0.9434, 0.9141, 0.3028], ["Sc", 0.3709, 0.7815, 0.703], ["Tm", 0.2731, 0.9023, 0.2302], ["O", 0.6227, 0.481, 0.3767], ["O", 0.146, 0.0622, 0.5581], ["O", 0.8171, 0.2108, 0.9278], ["O", 0.0541, 0.5544, 0.2093], ["O", 0.639, 0.2651, 0.0981], ["Tm", 0.1444, 0.2506, 0.4924], ["Sc", 0.998, 0.3685, 0.7906], ["O", 0.0207, 0.182, 0.7425], ["Sc", 0.2845, 0.7261, 0.4526], ["Sc", 0.5185, 0.9532, 0.088], ["O", 0.1221, 0.437, 0.5078], ["O", 0.122, 0.6577, 0.4047], ["O", 0.674, 0.5358, 0.6481], ["Sc", 0.9045, 0.1195, 0.6208], ["N", 0.4234, 0.0154, 0.2703], ["O", 0.2286, 0.8399, 0.7996], ["O", 0.4831, 0.2534, 0.2964], ["O", 0.3024, 0.1439, 0.8192], ["O", 0.3507, 0.9159, 0.032], ["O", 0.5106, 0.8638, 0.7977], ["Sc", 0.5944, 0.6738, 0.5533], ["Sc", 0.7626, 0.841, 0.1034], ["Sc", 0.5861, 0.0987, 0.3016], ["Tm", 0.1908, 0.4923, 0.3256], ["O", 0.8693, 0.7, 0.1534], ["N", 0.5461, 0.1054, 0.7038], ["O", 0.1113, 0.8375, 0.1559], ["Tm", 0.9776, 0.5683, 0.5287], ["N", 0.7636, 0.231, 0.6336], ["N", 0.2421, 0.3059, 0.3363], ["O", 0.1568, 0.0695, 0.2432], ["O", 0.2381, 0.6828, 0.6316], ["O", 0.5384, 0.3219, 0.5581], ["Sc", 0.8024, 0.5759, 0.7714], ["Sc", 0.8833, 0.2688, 0.3226], ["Sc", 0.2536, 0.5047, 0.6094], ["Sc", 0.7379, 0.3863, 0.9803], ["N", 0.3505, 0.4152, 0.7273], ["O", 0.4917, 0.6515, 0.7418], ["O", 0.5756, 0.0619, 0.9536], ["O", 0.121, 0.3503, 0.9275], ["N", 0.2124, 0.892, 0.4177], ["O", 0.702, 0.8072, 0.6002], ["Sc", 0.0162, 0.0167, 0.1489], ["Sc", 0.632, 0.1715, 0.5408], ["O", 0.8851, 0.6925, 0.408], ["O", 0.9051, 0.9506, 0.5433], ["Sc", 0.4461, 0.0215, 0.8453], ["Tm", 0.7853, 0.8674, 0.4217], ["Sc", 0.0966, 0.7097, 0.763], ["Sc", 0.6316, 0.3639, 0.2453], ["Tm", 0.1824, 0.842, 0.9797], ["Tm", 0.9731, 0.5676, 0.0476], ["O", 0.8681, 0.4379, 0.4169], ["O", 0.9753, 0.1763, 0.442]]}, "run_times": ["r²SCAN and HSE06 on the channel's crystal in our DFT code (4 atoms): 11 s on 16 vCPUs (Intel Xeon).", "melt, quench and vibrations of the glass with PET-MAD, 6 runs (106 atoms): 1,143 to 3,669 s each on 4 vCPUs (AMD EPYC, Intel Xeon).", "r²SCAN relaxation of the glass in our DFT code, 6 runs (106 atoms): 164 to 785 s each on 16 vCPUs (AMD EPYC, Intel Xeon).", "levels of the glass in our DFT code, once with HSE06 and twice with dielectric-dependent PBE0, 6 runs (106 atoms): 257 to 452 s each on 16 vCPUs (AMD EPYC, Intel Xeon).", "melt and quench of the insulator on the channel with PET-MAD, 10 runs (292 atoms): 917 to 1,839 s each on 16 vCPUs (AMD EPYC, Intel Xeon).", "r²SCAN relaxation of the stack in our DFT code, 10 runs (382 atoms): 399 to 797 s each on 16 vCPUs (AMD EPYC, Intel Xeon)."]}